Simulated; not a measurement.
{"formula": "BaFeSi4O10", "space_group": "P2_12_12", "property": "magnetic ground state among collinear orders", "method": {"name": "r²SCAN+U (U = 2.5 eV on Fe)", "program": "dft", "known_error": "On oxides and halides with a U in our tests, it told rightly whether a magnet has a net moment or is an antiferromagnet in 158 of 184, missed measured ordered moments by 0.3 μB on average, and gave an order to 10 of 11 that really have none. Its competing phases and elements may have used one too. Put on one zero, their energies agreed within 0.13 meV per atom in nine of ten, but about one magnetic run in fifty ended in another state."}, "notes": ["The moments are spins alone, and a site's is that within a sphere whose radius is about 0.4 of its atom's shortest bond.", "A label such as O2 counts that element's sites, in the structure's order.", "In our tests on oxides, the gap in r²SCAN with a U missed measured ones by 0.5 eV on average, and was about as often too wide as too narrow."], "caution": "Some of these results are doubtful; see the notes after them.", "values": {"magnetic_order": "ferromagnetic", "kind_of_order_is_decided_in_this_method": false, "net_moment_μB_per_formula_unit": 4.0, "magnetisation_T": 0.21, "site_moments_μB": {"Fe": 3.39, "O2": 0.04, "O4": 0.04}, "list_of_orders": [{"order": "parallel spins", "energy_meV_per_magnetic_atom": 0}, {"order": "spins opposed in none of the Fe–Fe pairs at 6.12 Å, all at 7.29 Å and none at 7.42 Å", "energy_meV_per_magnetic_atom": 0.0}, {"order": "spins opposed in half of the Fe–Fe pairs at 6.12 Å, half at 7.29 Å and all at 7.42 Å", "energy_meV_per_magnetic_atom": 0.1}, {"order": "spins opposed in half of the Fe–Fe pairs at 6.12 Å, half at 7.29 Å and none at 7.42 Å", "energy_meV_per_magnetic_atom": 0.2}, {"order": "spins opposed in all of the Fe–Fe pairs at 6.12 Å, none at 7.29 Å and none at 7.42 Å", "energy_meV_per_magnetic_atom": 0.3}]}, "structure": {"cell": {"a": 7.416, "b": 7.564, "c": 8.084}, "sites": [["Ba", "2a", 0, 0, 0.0236], ["Fe", "2b", 0, 0.5, 0.81], ["Si", "4c", 0.1846, 0.2798, 0.3279], ["Si", "4c", 0.2426, 0.6844, 0.2948], ["O", "4c", 0.0274, 0.7194, 0.2731], ["O", "4c", 0.1499, 0.2762, 0.8528], ["O", "4c", 0.1923, 0.2552, 0.5263], ["O", "4c", 0.2259, 0.6266, 0.7769], ["O", "4c", 0.2251, 0.9705, 0.7194]], "relaxed_in": "r²SCAN+U (U = 2.5 eV on Fe)", "starting_structure": "a calculated one from the Materials Project"}, "ground_state": {"method": "r²SCAN+U", "program": "dft", "energy_above_hull_meV_per_atom": 0}, "notes_on_the_results": {"notes": ["By their coarse meshes of k-points, the list's energies can be several meV off.", "The lowest orders that were compared lie within 1 meV per magnetic atom of each other, so in this method the crystal would order only below about 10 K, if at all, unless other pairs of spins couple more strongly.", "The magnetic order is undecided, since the lowest states are too close to rank with confidence. One of them has opposed spins and no net moment, and the values are for another.", "This is the lowest state found from seven collinear starts. The list's distances and energies, per Fe, are from rougher runs with fewer k-points, on the structure relaxed from parallel spins. With the full k-points, and relaxed only where that promised a gain, the best other state lies within 0.1 meV per Fe of it. The gap depends on the order: in r²SCAN+U and on the same k-points, another state, with opposed spins and no net moment, has a gap that is 0.10 eV wider. The list leaves out further states, from +0.3 up.", "The electrons with a U may settle in several states, and this is the lowest that a search found in this cell."]}}